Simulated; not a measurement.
{"formula": "Au12In5Ga2", "space_group": "C2/m", "property": "relaxed structure and formation energy", "method": {"name": "r²SCAN", "program": "dft", "known_error": "On alloys and other crystals with few anions or none in our tests, it missed measured formation enthalpies by 0.05 eV per atom and volumes by 1.5% on average. Its competing phases and elements may have used any of our builds. Put on one zero, their energies agreed within 0.13 meV per atom in nine of ten, but about one magnetic run in fifty ended in another state."}, "notes": ["A learned potential took the relaxation's first steps, and DFT finished it. No distortion of lower symmetry was looked for, except any that an order of spins or orbitals brings, so the crystal may be unstable against one.", "The values with spin–orbit coupling rest on a further run, with no atom moved. All the others leave it out.", "The hull is built from a list of measured and predicted phases of these elements, in the same method. Most of those were relaxed by a learned potential and then loosely by DFT, which in a few left the potential's cell as it was.", "In our tests the cohesive energies of 22 transition metals missed by 0.4 eV per atom on average, and a compound carries its elements' errors in proportion.", "The states at the Fermi level are averaged over about 0.1 eV.", "A label such as Au1 counts that element's sites, in the structure's order.", "The formation energy is relative to fcc Au, tetragonal In and α-Ga.", "Our list of phases has no other structure of this formula, so none was compared."], "structure": {"cell": {"a": 11.979, "b": 8.932, "c": 7.263, "beta": 106.94}, "sites": [["Au", "4i", 0.1334, 0, 0.577], ["Au", "4i", 0.4924, 0, 0.7032], ["Au", "8j", 0.1271, 0.226, 0.2587], ["Au", "8j", 0.1444, 0.2289, 0.8533], ["In", "2a", 0, 0, 0], ["In", "4i", 0.2906, 0, 0.3656], ["In", "4i", 0.3322, 0, 0.9206], ["Ga", "4h", 0, 0.2402, 0.5]], "relaxed_in": "r²SCAN", "before_relaxation": {"source": "a calculated one from the Alexandria database", "space_group": "C2/m", "cell": {"a": 12.189, "b": 9.003, "c": 7.345, "beta": 107.48}, "sites": [["Au", "4i", 0.1332, 0, 0.5747], ["Au", "4i", 0.4941, 0, 0.7083], ["Au", "8j", 0.13, 0.228, 0.2635], ["Au", "8j", 0.1426, 0.2269, 0.8562], ["In", "2a", 0, 0, 0], ["In", "4i", 0.2925, 0, 0.3688], ["In", "4i", 0.3297, 0, 0.9186], ["Ga", "4h", 0, 0.2413, 0.5]]}}, "values": {"formation_energy_eV_per_atom": -0.163, "energy_above_hull_meV_per_atom": 34, "cohesive_energy_eV_per_atom": 3.26, "band_gap_eV": 0.0, "states_at_fermi_level_per_eV_per_atom": 0.25, "unenhanced_sommerfeld_coefficient_mJ_per_K2_per_mol_of_atoms": 0.59, "density_g_per_cm3": 13.75, "volume_Å3_per_atom": 19.56, "magnetic_order": "none", "formation_energy_with_spin_orbit_eV_per_atom": -0.165, "band_gap_with_spin_orbit_eV": 0.0, "states_at_fermi_level_with_spin_orbit_per_eV_per_atom": 0.26, "dimensions_of_bonding": 3, "is_polar": false, "nearest_neighbours_Å": {"Au–Ga": 2.64, "Au–In": 2.75}, "neighbours": {"Au1": "2 Ga at 2.64 Å, 2 In at 2.75 and 2.90 Å and 5 Au (2 at 2.84, 2 at 3.05 and 1 at 3.06 Å)", "Au2": "2 Ga at 2.77 Å, 4 In at 2.79 to 2.92 Å and 5 Au (2 at 2.89, 1 at 3.01 and 2 at 3.03 Å)", "Au3": "1 Ga at 2.64 Å, 3 In (1 at 2.76, 1 at 2.87 and 1 at 2.88 Å) and 5 Au at 2.89 to 3.11 Å", "Au4": "1 Ga at 2.65 Å, 6 Au at 2.82 to 3.11 Å and 4 In at 2.89 to 3.12 Å", "In1": "8 Au (4 at 2.87 and 4 at 3.06 Å) [distorted cube]", "In2": "7 Au at 2.75 to 3.12 Å, 2 Ga at 3.35 Å and 1 In at 3.41 Å", "In3": "9 Au at 2.82 to 2.97 Å and 1 In at 3.41 Å", "Ga": "8 Au (4 at 2.64, 2 at 2.65 and 2 at 2.77 Å) and 2 In at 3.35 Å"}, "lowest_mixture_of_other_formulas": [{"formula": "Au10In3", "space_group": "P6_3/m", "share_of_atoms": 0.391, "formation_energy_eV_per_atom": -0.131, "structure_is_from": "the Materials Project"}, {"formula": "AuIn", "space_group": "Cmcm", "share_of_atoms": 0.346, "formation_energy_eV_per_atom": -0.28, "structure_is_from": "our own calculations"}, {"formula": "Au3Ga2", "space_group": "Pnma", "share_of_atoms": 0.263, "formation_energy_eV_per_atom": -0.187, "structure_is_from": "Alexandria"}], "energy_above_that_mixture_meV_per_atom": 34}, "notes_on_the_results": {"notes": ["No lower state came from starting with parallel spins."]}, "run_times": {"relaxation_and_ground_state": ["The learned potential PET-MAD, first guess at the structure, which DFT may not use (19 atoms): 8 s on 4 vCPUs (AMD EPYC).", "r²SCAN single point (19 atoms, 30 k-points, spin-polarised): 40 s on 4 vCPUs (Intel Xeon).", "r²SCAN single point, 4 runs (19 atoms): from 11 s (105 k-points, light settings) to 33 s (294 k-points) on 16 vCPUs (Intel Xeon), summing to 88 s.", "r²SCAN relaxation, 2 runs (19 atoms): 57 s (120 k-points, 7 steps) and 64 s (294 k-points, 5 steps) on 16 vCPUs (Intel Xeon).", "r²SCAN single point with band energies (19 atoms, 144 k-points, bands at 172 k-points): 67 s on 16 vCPUs (Intel Xeon).", "r²SCAN single point with density of states (19 atoms, 50 k-points, 400-point k-mesh for the density of states): 31 s on 16 vCPUs (Intel Xeon).", "r²SCAN+SOC single point with density of states (19 atoms, 50 k-points, 400-point k-mesh for the density of states): 1.8 min on 16 vCPUs (Intel Xeon).", "Together these used 1.9 vCPU-hours."]}}